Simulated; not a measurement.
{"formula": "ZrSiO4", "space_group": "I4_1/amd", "property": "point defect", "of": {"defect": "P on Si's site"}, "method": {"name": "DD-RSH-CAM supercell at one k-point, with the atoms relaxed from where r²SCAN left them after a search in PBEsol, and corrected for its size, with r²SCAN's changes of energy in a larger supercell of 252 atoms", "program": "VASP 6.6.1, with our DFT code for the band gap and the permittivities, and pydefect 0.10.1 for the correction", "known_error": "Seventeen donors' levels were 0.19 eV from measured ones on average, but the six deeper than 0.1 eV were 0.4 off and the worst 1.7; those tests had no larger supercell and no relaxation in the hybrid."}, "notes": ["Charges from +1 to −3 were calculated, in a supercell of 96 atoms whose images lie 11.1 Å apart. There, at one mean-value k-point, away from Γ, VASP relaxed 15 defect structures with PBEsol, and then, with r²SCAN, the best at each charge that the defect held. A relaxation stops, often at its first step in the second functional, once it is predicted to gain under 4 meV more in the first or 8 meV in the second, and that gain is counted. One that runs out of steps may have up to 50 meV left. The size correction (after Kumagai and Oba) uses a static permittivity of 11.9 to 12.6 by axis.", "The remaining notes are on the crystal's structure and ground state.", "The gap in r²SCAN is typically 20 to 30% too narrow, by our tests."], "caution": "Some of these results are doubtful; see the notes after them.", "values": {"stable_charges": null, "transition_levels": null}, "structure": {"origin_choice": 2, "cell": {"a": 6.624, "c": 5.989}, "sites": [["Zr", "4a", 0, 0.75, 0.125], ["Si", "4b", 0, 0.25, 0.375], ["O", "16h", 0, 0.066, 0.1959]], "relaxed_in": "r²SCAN", "starting_structure": "a measured one from the Crystallography Open Database"}, "ground_state": {"method": "r²SCAN", "program": "our DFT code", "energy_above_hull_meV_per_atom": 0, "magnetic_order": "none"}, "notes_on_the_results": {"notes": ["VASP then relaxed the perfect cell and five of the defect's structures in DD-RSH-CAM, on the same lattice. The perfect cell's atoms moved by up to 0.01 Å, which gained 0.09 eV, and the defect's structures were given the same moves beforehand. The valence-band top is the perfect cell's highest level, moved by r²SCAN's step from its k-point to the true top. The gap of 8.02 eV is DD-RSH-CAM's by our DFT code on r²SCAN's structure, less the 0.02 eV by which relaxing narrowed it at the cell's k-point. DD-RSH-CAM's share of exact exchange falls from 100% at short range to 26% at long range, which is the inverse of the crystal's electronic permittivity, and is half way between at 0.3 Å. Where a band edge is made of d levels whose shell isn't full, DD-RSH-CAM's gap can be far too wide: by 1 to 3 eV in the monoxides from MnO to NiO (Liu et al., 2020, J. Phys.: Condens. Matter 32, 015502). In our tests it is 0.7 eV too wide in TiO₂, whose shell is empty, and in LiCoO₂, whose cobalt has no moment, it is 6.5 eV where HSE06 gives 4.2.", "With r²SCAN, VASP also relaxed the states that are stable or nearly so in a larger supercell, of 252 atoms whose images lie 14.5 Å apart, and corrected them likewise. That changed their energies by −0.01 eV at +1, 0.00 eV at 0 and +0.04 eV at −1. DD-RSH-CAM wasn't run in that cell, and its energies at those charges are given the same changes.", "Its levels in DD-RSH-CAM aren't settled, since not every run finished soundly.", "Counting from the valence-band top, the study from r²SCAN's energies, in HSE06's gap of 6.4 eV, has (+1/0) at 5.46 eV; (0/−1) unsettled at 5.79 eV. That puts (+1/0) 0.98 eV below HSE06's conduction-band bottom. That study's energy at a charge of 0 isn't plain r²SCAN's, whose self-interaction tends to spread a carrier. The trapped electron's energy is taken from its orbital, as calculated in the same structure without that carrier.", "These further numbers aren't settled. By DD-RSH-CAM's own states, at +1, 0, −1 and −2, (+1/−1) lies 1.21 eV below the conduction-band bottom, the metastable (+1/0) lies 1.12 eV below the conduction-band bottom and (−1/−2) lies 0.78 eV below the conduction-band bottom."]}, "run_times": {"this_property": ["Our DFT code, r²SCAN DFPT permittivity and Born charges with their ground state (12 atoms, 4×4×4 k-mesh, further k-points of its own for the field's response): 9 s on 4 vCPUs (AMD EPYC).", "Our DFT code, RPA@r²SCAN dielectric matrix at one q-point with its ground state (12 atoms, 4 k-points, 1,179 empty bands, 150 eV screening cutoff): 14 s on 16 vCPUs (AMD EPYC).", "Our DFT code, DD-RSH-CAM single point (12 atoms, 45 k-points): 11 s on 16 vCPUs (AMD EPYC).", "Our DFT code, DD-RSH-CAM's screened stand-in single point with band energies (12 atoms, 45 k-points, bands at 5 k-points): 34 s on 16 vCPUs (AMD EPYC).", "Our DFT code, r²SCAN single point (12 atoms, 4×4×4 k-mesh): 5 s on 4 vCPUs (AMD EPYC).", "Our DFT code, HSE06 single point with band energies (12 atoms, 45 k-points, bands at 5 k-points): 21 s on 16 vCPUs (AMD EPYC).", "Our DFT code, r²SCAN single point with band energies (12 atoms, 192 k-points, bands at 4 k-points): 8 s on 4 vCPUs (AMD EPYC).", "Our DFT code, r²SCAN DFPT Γ-point phonons, permittivity and Born charges with their ground state (12 atoms, 4×4×4 k-mesh, further k-points of its own for the field's response): 8 s on 16 vCPUs (AMD EPYC).", "pydefect, finite-size charge corrections, 28 runs: 2 to 4 s each on 4 vCPUs, summing to 65 s.", "Its runs, timed or not, include those on the perfect crystal, and the semilocal search for the defect's structures."]}}